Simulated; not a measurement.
{"formula": "EuB6", "space_group": "Pm-3m", "property": "relaxed structure and ground state", "method": {"name": "r²SCAN", "program": "dft", "in_general": "The crystal is relaxed with density functional theory in a plane-wave PAW code, using r²SCAN, a meta-GGA functional, with spin. DFT starts from a learned potential's guess (PET-MAD or PET-OMat) where that lies near the starting structure, and from the starting structure too where the guess goes far. A few collinear magnetic orders are tried wherever a moment survives, and the relaxation keeps the starting symmetry unless such an order lowers it. All this is at 0 K, for perfectly ordered crystals, without zero-point energy, spin–orbit coupling, a Hubbard U or long-range dispersion forces.", "caveats": ["r²SCAN puts Eu's filled 4f levels too high, which narrows the gap of a compound of divalent Eu or closes it, and its volume can be 5% too small. It also binds trivalent Eu too weakly, by about 0.6 eV for each Eu atom beyond its usual error, in our test against measurement."]}, "notes": ["r²SCAN puts Eu's filled 4f levels too high, which narrows the gap of a compound of divalent Eu or closes it, and its volume can be 5% too small. It also binds trivalent Eu too weakly, by about 0.6 eV for each Eu atom beyond its usual error, in our test against measurement."], "caution": "Some of these results are doubtful; see the notes after them.", "structure": {"cell": {"a": 4.153}, "sites": [["Eu", "1a", 0, 0, 0], ["B", "6f", 0.2016, 0.5, 0.5]], "relaxed_in": "r²SCAN", "starting_structure": "a measured one from the Crystallography Open Database", "before_relaxation": {"space_group": "Pm-3m", "cell": {"a": 4.19}, "sites": [["Eu", "1a", 0, 0, 0], ["B", "6f", 0.2043, 0.5, 0.5]]}}, "values": {"volume_Å3_per_atom": 10.23, "density_g_per_cm3": 5.03, "formation_energy_eV_per_atom": -0.55, "cohesive_energy_eV_per_atom": 6.17, "band_gap_eV": 0.0, "magnetic_order": "ferromagnetic", "net_spin_moment_μB_per_formula_unit": 6.85, "largest_atomic_spin_moment_μB": 6.73}, "measured": ["Measured at an unlisted temperature: a = 4.190 Å (Tarascon et al., Solid State Communications, 1981; COD 1008905). The relaxed volume is 2.6% smaller. In the measured cell, the relaxed fractional coordinates put every atom within 0.02 Å of its measured place."], "notes_on_the_results": {"notes": ["Relaxed EuB₆: space group Pm-3m, 7 atoms in the primitive cell, 10.23 Å³ per atom, 5.03 g/cm³", "Neighbours: Eu has 24 B at 3.05 Å. B has 5 B (1 at 1.67 and 4 at 1.75 Å) and 4 Eu at 3.05 Å.", "Formation energy: −0.550 eV per atom, from distorted bcc Eu (space group Cmme, antiferromagnetic in r²SCAN) and α-rhombohedral B (space group R-3m).", "Magnetism: undecided, since the lowest states are too close to rank with confidence. One has opposed spins and no net moment, and the results here are for another, which is ferromagnetic, with a net moment of 6.85 μB per formula unit (μ₀M = 1.115 T). The moments within atomic spheres, whose radii are about 0.4 of each atom's shortest bond and so grow with it, are Eu 6.73 μB.", "This is the lowest state found from four collinear starts. On the structure relaxed from parallel spins, rougher runs with fewer k-points give the states these energies in meV per Eu, by the share of Eu–Eu pairs that are opposed: parallel, 0; 2/3 at 4.15 Å, +0.4; 1/3 at 4.15 Å, +2.6; all at 4.15 Å, +7.1. With the full k-points, and relaxed only where that promised a gain, the best other state lies 3.8 meV per Eu higher.", "Band gap (r²SCAN): none, so it is a metal. Its electrons could fill whole bands, but these overlap the next by at least 0.78 eV. The density of states at the Fermi level, averaged over about 0.1 eV, is 0.26 per eV per atom. Its spin polarisation is 85%, in favour of the majority spin."]}, "run_times": {"this_calculation": ["r²SCAN single point, 7 runs (spin-polarised): from 2 s (7 atoms, 128 k-points) to 10 s (14 atoms, 216 k-points, light settings) on 4 vCPUs (AMD EPYC), summing to 48 s.", "r²SCAN single point (14 atoms, 686 k-points, spin-polarised): 23 s on 16 vCPUs (Intel Xeon).", "r²SCAN relaxation (7 atoms, 9×9×9 k-mesh, spin-polarised, 5 steps): 14 s on 4 vCPUs (AMD EPYC).", "r²SCAN single point with band energies (7 atoms, 1,372 k-points, bands at 118 k-points, spin-polarised): 9 s on 4 vCPUs (AMD EPYC).", "Together these used 11 vCPU-minutes."]}}